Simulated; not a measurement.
{"material": "amorphous SiO₂/largely crystalline HfO₂ with an oxide layer of Tl", "family": "dipole layers between amorphous silica and largely crystalline hafnia", "design": {"dopant": "Tl", "codopant": null, "share": 50}, "added_cations_1e14_per_cm2": {"Tl": 7.26}, "method": "Learned potentials made this structure. NEP89 quenched the two films, and PET-MAD relaxed them, and then, with every mass set to 25 u, melted the middle of the stack at 5000 K, held it at 3200 K for 4.5 ps, cooled it to 1400 K in 9 ps and then to 100 K, and relaxed it. r²SCAN at 500 eV (PAW, Γ point, dipole correction) then relaxed it for up to 12 steps, towards 0.12 eV/Å. Atoms tagged 0 stayed where the potentials put them, and those tagged 2 moved as one body. The undoped stacks' and crystalline oxides' values were calculated beforehand in the DFT code, with the same PAW files. A threshold shift is the vacuum step of a blank, which is the same stack with a layer of HfO₂, less this stack's.", "check_against_measurements": "This method missed its check: for six elements, differences between mean shifts were 0.32 V off, where 0.25 was allowed and predicting no change gives 0.44. That supports a large change's direction, and not its size. The other quantities are unchecked. No measured shift was compared for Tl.", "limits": "There is no silicon channel, gate metal or fixed charge, and the layer was put at the interface by hand. The potentials have no explicit long-range electrostatics. PET-MAD's energies favour large dipoles more than r²SCAN's do, so it probably exaggerates differences between layers. The slab's free faces can set its gap. The melt's height is fixed by an assumed volume for each oxide, which the added thickness mostly repeats.", "note": "This is one small glass. Its step scatters from glass to glass by 0.6 to 1.2 V, depending on the layer, so only the mean of many is a prediction. A state's shares are as the DFT code divides it among the atoms, and another division would give other shares.", "zero_of_the_shifts": "The blank only adds HfO₂ to HfO₂, which should shift nothing, yet its vacuum step lies 0.26 ± 0.05 V from that of the stack with no layer, for an unknown cause. So the zero of these shifts is unsure by about that much, and those from the blank were mostly more negative than the measured ones.", "threshold_shift_of_all_cells_V": {"mean": -1.111, "standard_error": 0.082, "cells": 122, "mean_from_the_stack_with_no_layer": -0.859}, "r2SCAN": {"vacuum_step_hafnia_less_silica_eV": -0.051, "slab_gap_eV": 2.938, "highest_filled_state_shares": {"Si": 0.01, "O": 0.6, "Hf": 0.03, "Tl": 0.36}, "lowest_empty_state_shares": {"Si": 0.01, "O": 0.29, "Hf": 0.04, "Tl": 0.66}, "threshold_shift_V": -1.728, "largest_force_left_eV_per_angstrom": 0.117, "dopants": {"Tl": {"effective_coordination_number": 2.93, "oxygen_bond_angstrom": 2.508, "share_of_its_oxygens_on_Si": 0.44, "share_of_its_oxygens_on_Hf": 0.56}}, "Si_O_Si_bridges": 46, "oxygens_on_one_Si": 4, "O_O_bonds": 0}, "structure_from_the_learned_potentials": {"cell_angstrom": [10.5, 10.5, 29.0], "elements": "Si O O Si O O O O O O O O O O Si O O O O Si O Si O Si O O O Si O O Si O Si Si O O O O O Si O O Si Si Si Si Si O O O O O O Si Si O O O Si Si Si Si O O O O O O Si Si O O O O O Hf O O Hf Hf O O O Hf Hf O Hf O Hf O O Hf O O O O O O O O O O Hf Hf O Hf O Hf Hf Hf O O Hf O O O O O O O O Hf O O O O O O Hf O O Hf O Hf Hf O Hf O Hf Hf Hf O O O Tl O O Tl Tl O Tl O Tl Tl Tl Tl", "tags": "011000001100101101111111010100100110011011101011111001101100001100000110122221121212221222111222221221211121111121112211121121211222111122212122111111111111", "positions_angstrom": [[5.218, 5.362, 7.914], [0.629, 5.834, 11.768], [8.216, 3.763, 9.226], [4.324, 3.213, 6.025], [1.137, 1.319, 5.841], [6.629, 0.207, 6.044], [0.399, 10.289, 7.995], [4.559, 6.758, 7.355], [2.871, 4.637, 9.806], [2.461, 0.905, 12.527], [2.836, 3.386, 5.383], [2.194, 7.564, 6.571], [0.553, 7.984, 10.007], [7.838, 1.337, 8.161], [1.793, 3.485, 9.259], [9.229, 6.09, 9.937], [4.456, 1.588, 6.154], [9.212, 9.637, 9.736], [4.289, 6.606, 11.431], [9.2, 0.163, 11.009], [5.369, 5.371, 9.502], [4.453, 9.767, 9.305], [3.66, 0.203, 10.325], [5.712, 2.632, 11.732], [0.028, 6.51, 5.423], [8.28, 10.013, 12.176], [10.154, 7.907, 7.576], [10.218, 6.913, 10.959], [5.563, 3.87, 5.149], [4.366, 4.037, 7.448], [1.311, 1.746, 11.69], [4.326, 9.26, 6.203], [7.028, 4.199, 5.851], [9.444, 4.788, 8.999], [9.212, 7.625, 12.028], [3.38, 8.829, 8.567], [7.637, 2.713, 6.059], [5.416, 8.749, 10.132], [4.998, 1.274, 12.3], [1.472, 2.885, 6.12], [9.414, 4.537, 13.357], [6.511, 7.955, 12.33], [5.08, 8.065, 11.577], [0.607, 7.782, 6.253], [0.46, 4.645, 12.951], [0.201, 0.11, 6.374], [8.022, 8.504, 12.768], [4.622, 3.902, 11.624], [0.163, 0.594, 11.574], [6.865, 2.995, 12.747], [1.442, 5.081, 14.158], [1.792, 2.91, 7.711], [9.182, 0.542, 6.062], [4.216, 5.13, 10.635], [7.666, 2.258, 9.49], [9.522, 5.233, 7.472], [6.189, 2.381, 10.162], [1.874, 2.194, 10.232], [10.381, 8.952, 8.808], [7.81, 1.194, 6.559], [5.103, 0.162, 6.595], [3.623, 8.076, 7.142], [0.33, 4.126, 9.453], [8.592, 1.582, 10.6], [5.194, 0.178, 8.203], [0.514, 9.245, 5.539], [6.644, 5.122, 7.146], [0.252, 3.848, 5.647], [9.777, 5.136, 5.885], [3.816, 0.247, 11.929], [0.947, 3.122, 12.452], [8.309, 4.967, 5.163], [0.271, 4.615, 20.18], [5.52, 8.494, 22.026], [5.522, 5.775, 21.842], [2.024, 7.03, 23.423], [2.023, 5.776, 21.842], [0.16, 8.568, 16.298], [9.029, 6.034, 19.699], [5.518, 1.774, 23.415], [9.052, 2.194, 18.139], [3.768, 0.481, 23.78], [2.017, 4.643, 18.184], [7.269, 9.612, 22.312], [0.271, 4.367, 22.329], [2.018, 3.249, 22.033], [3.735, 8.615, 18.305], [7.267, 2.922, 23.849], [9.017, 1.774, 23.418], [9.02, 3.253, 22.036], [8.915, 9.915, 18.17], [3.769, 3.35, 18.584], [7.276, 9.892, 20.213], [7.269, 8.176, 23.846], [2.014, 0.526, 21.828], [9.024, 5.78, 21.848], [9.017, 0.527, 21.829], [2.022, 8.496, 22.025], [5.681, 7.398, 18.093], [0.268, 2.921, 23.851], [5.518, 0.523, 21.828], [8.901, 7.407, 18.148], [3.77, 4.364, 22.322], [2.02, 0.727, 19.68], [9.03, 4.642, 18.21], [5.533, 6.025, 19.684], [3.772, 8.178, 23.844], [2.035, 6.064, 19.651], [7.283, 3.348, 18.562], [0.277, 3.354, 18.612], [0.271, 7.122, 19.829], [3.78, 4.612, 20.162], [5.521, 7.028, 23.424], [3.812, 7.128, 19.824], [2.029, 9.904, 18.184], [2.017, 2.195, 18.137], [7.267, 0.48, 23.784], [3.774, 5.733, 23.797], [7.271, 1.894, 19.94], [0.247, 9.889, 20.094], [3.771, 1.91, 19.972], [3.771, 9.613, 22.308], [7.27, 4.596, 20.155], [2.046, 7.402, 18.076], [7.271, 5.733, 23.802], [5.528, 4.639, 18.184], [9.021, 8.499, 22.034], [3.8, 9.887, 20.094], [9.047, 0.752, 19.682], [5.521, 3.248, 22.03], [0.278, 5.734, 23.805], [2.017, 1.774, 23.416], [0.282, 1.908, 19.991], [5.508, 0.762, 19.695], [7.294, 8.598, 18.662], [7.27, 7.139, 20.078], [0.272, 9.614, 22.31], [0.266, 0.48, 23.785], [9.023, 7.031, 23.43], [0.299, 8.598, 18.293], [7.27, 4.367, 22.327], [5.502, 2.179, 18.108], [3.768, 2.922, 23.846], [0.275, 8.177, 23.844], [9.362, 10.333, 15.446], [4.001, 8.683, 16.293], [8.096, 8.443, 14.356], [5.252, 0.208, 15.794], [2.962, 3.919, 15.228], [4.157, 9.195, 12.389], [8.054, 3.144, 14.781], [5.649, 9.928, 18.18], [7.479, 5.252, 11.977], [9.293, 6.5, 15.645], [5.489, 6.9, 15.661], [2.035, 8.106, 14.809]]}, "structure_after_r2SCAN": {"cell_angstrom": [10.5, 10.5, 29.0], "elements": "Si O O Si O O O O O O O O O O Si O O O O Si O Si O Si O O O Si O O Si O Si Si O O O O O Si O O Si Si Si Si Si O O O O O O Si Si O O O Si Si Si Si O O O O O O Si Si O O O O O Hf O O Hf Hf O O O Hf Hf O Hf O Hf O O Hf O O O O O O O O O O Hf Hf O Hf O Hf Hf Hf O O Hf O O O O O O O O Hf O O O O O O Hf O O Hf O Hf Hf O Hf O Hf Hf Hf O O O Tl O O Tl Tl O Tl O Tl Tl Tl Tl", "tags": "011000001100101101111111010100100110011011101011111001101100001100000110122221121212221222111222221221211121111121112211121121211222111122212122111111111111", "positions_angstrom": [[5.218, 5.362, 7.914], [0.641, 5.839, 11.771], [8.199, 3.778, 9.211], [4.324, 3.213, 6.025], [1.137, 1.319, 5.841], [6.629, 0.207, 6.044], [0.399, 10.289, 7.995], [4.559, 6.758, 7.355], [2.851, 4.656, 9.791], [2.453, 0.887, 12.492], [2.836, 3.386, 5.383], [2.194, 7.564, 6.571], [0.553, 8.001, 10.012], [7.838, 1.337, 8.161], [1.793, 3.481, 9.253], [9.247, 6.095, 9.929], [4.456, 1.588, 6.154], [9.168, 9.62, 9.681], [4.298, 6.606, 11.417], [9.204, 0.161, 10.942], [5.36, 5.362, 9.497], [4.462, 9.76, 9.301], [3.67, 0.198, 10.312], [5.69, 2.627, 11.708], [0.028, 6.51, 5.423], [8.272, 10.046, 12.109], [10.154, 7.907, 7.576], [10.227, 6.914, 10.964], [5.563, 3.87, 5.149], [4.366, 4.037, 7.448], [1.324, 1.691, 11.606], [4.326, 9.26, 6.203], [7.028, 4.199, 5.851], [9.445, 4.785, 9.002], [9.209, 7.645, 12.011], [3.38, 8.829, 8.567], [7.637, 2.713, 6.059], [5.426, 8.74, 10.119], [4.996, 1.264, 12.272], [1.472, 2.885, 6.12], [9.331, 4.412, 13.078], [6.521, 8.005, 12.332], [5.092, 8.068, 11.57], [0.607, 7.782, 6.253], [0.407, 4.551, 12.857], [0.201, 0.11, 6.374], [8.043, 8.559, 12.75], [4.587, 3.884, 11.59], [0.207, 0.515, 11.44], [6.831, 3.018, 12.719], [1.27, 4.849, 14.179], [1.792, 2.91, 7.711], [9.182, 0.542, 6.062], [4.201, 5.132, 10.622], [7.67, 2.268, 9.482], [9.522, 5.233, 7.472], [6.192, 2.367, 10.149], [1.926, 2.162, 10.171], [10.381, 8.952, 8.808], [7.81, 1.194, 6.559], [5.103, 0.162, 6.595], [3.623, 8.076, 7.142], [0.318, 4.095, 9.452], [8.638, 1.609, 10.568], [5.194, 0.178, 8.203], [0.514, 9.245, 5.539], [6.644, 5.122, 7.146], [0.252, 3.848, 5.647], [9.777, 5.136, 5.885], [3.812, 0.238, 11.914], [0.914, 3.066, 12.318], [8.309, 4.967, 5.163], [1.248, 4.433, 19.562], [6.487, 8.312, 21.416], [6.489, 5.593, 21.232], [2.991, 6.847, 22.814], [2.99, 5.594, 21.232], [1.042, 8.446, 15.725], [9.995, 5.853, 19.117], [6.485, 1.592, 22.805], [10.017, 2.015, 17.528], [4.736, 0.299, 23.17], [2.98, 4.469, 17.542], [8.236, 9.43, 21.702], [1.238, 4.185, 21.72], [2.985, 3.067, 21.423], [4.706, 8.438, 17.732], [8.234, 2.739, 23.24], [9.984, 1.592, 22.808], [9.987, 3.07, 21.427], [9.851, 9.767, 17.551], [4.736, 3.152, 17.994], [8.242, 9.718, 19.603], [8.236, 7.994, 23.236], [2.981, 0.344, 21.219], [9.991, 5.598, 21.238], [9.984, 0.345, 21.219], [2.989, 8.314, 21.416], [6.654, 7.199, 17.508], [1.235, 2.739, 23.241], [6.486, 0.341, 21.218], [9.895, 7.257, 17.614], [4.737, 4.182, 21.712], [2.984, 0.555, 19.077], [9.991, 4.481, 17.607], [6.5, 5.838, 19.087], [4.739, 7.996, 23.235], [2.995, 5.869, 19.042], [8.238, 3.166, 17.952], [1.23, 3.168, 18.003], [1.253, 6.942, 19.256], [4.731, 4.434, 19.553], [6.488, 6.846, 22.815], [4.763, 6.945, 19.208], [3.0, 9.718, 17.592], [2.98, 2.013, 17.537], [8.234, 0.297, 23.175], [4.741, 5.55, 23.187], [8.237, 1.722, 19.333], [1.199, 9.71, 19.478], [4.724, 1.731, 19.386], [4.738, 9.43, 21.698], [8.233, 4.425, 19.543], [2.983, 7.21, 17.449], [8.238, 5.551, 23.192], [6.476, 4.458, 17.584], [9.988, 8.317, 21.424], [4.761, 9.715, 19.498], [9.998, 0.586, 19.081], [6.488, 3.066, 21.42], [1.245, 5.551, 23.195], [2.984, 1.592, 22.807], [1.239, 1.732, 19.383], [6.467, 0.583, 19.094], [8.241, 8.424, 18.065], [8.228, 6.969, 19.483], [1.239, 9.432, 21.7], [1.233, 0.297, 23.175], [9.99, 6.849, 22.82], [1.268, 8.421, 17.741], [8.237, 4.184, 21.717], [6.454, 1.995, 17.533], [4.735, 2.74, 23.236], [1.242, 7.995, 23.234], [10.264, 10.335, 15.088], [4.952, 8.418, 15.731], [8.138, 8.564, 14.333], [6.202, -0.118, 15.121], [3.344, 4.018, 14.763], [4.146, 9.186, 12.359], [8.174, 3.036, 14.615], [6.589, 9.732, 17.595], [7.415, 5.274, 11.94], [9.864, 6.493, 15.219], [6.341, 6.532, 15.178], [2.906, 7.449, 14.669]]}, "run_times": ["melt and quench of 2 cells with the learned potential PET-MAD, 64 runs (156 atoms): 1,839 to 5,260 s each on 4 vCPUs (AMD EPYC, Intel Xeon).", "r²SCAN relaxation, 122 runs (156 atoms): 89 to 1,435 s each on 16 vCPUs (AMD EPYC, Intel Xeon).", "HSE06 single point, 4 runs (156 atoms): 441 to 870 s each on 16 vCPUs (AMD EPYC, Intel Xeon)."]}